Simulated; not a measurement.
{"formula": "La2AgBi4", "space_group": "P-4m2", "property": "electric field gradients and quadrupole couplings", "method": {"name": "r²SCAN+rVV10", "program": "dft", "known_error": "In our tests on 74 crystals, 83 quadrupole couplings of various elements lay typically 10% from the measured ones, and within 25% four times in five, though small ones can be far off."}, "notes": ["The gradients are for atoms at rest. Vzz is the tensor's principal value of largest size. A coupling is the size of eQVzz/h, for the isotope's tabulated quadrupole moment Q (Stone, IAEA, INDC(NDS)-0833, 2021, and for Bi arXiv:2503.19488). A site's number counts its element's sites in the structure's order. The gradients are calculated with harder PAW data than usual, which can change the gradients at elements other than Bi by about a tenth.", "Spin–orbit coupling is left out, which can move the gradients at and beside Bi. In our tests it moved some heavy elements' by next to nothing, and Bi's in Bi₂Se₃ by over half."], "caution": "Some of these results are doubtful; see the notes after them.", "values": {"sites": {"La": {"Vzz_1e21_V_per_m2": 2.4, "asymmetry": 0.42, "isotope": "139La", "quadrupole_coupling_size_MHz": 11.9, "highest_NQR_line_MHz": 2.51}, "Ag": {"Vzz_1e21_V_per_m2": 1.81, "asymmetry": 0.0}, "Bi1": {"Vzz_1e21_V_per_m2": -81.3, "asymmetry": 0.0, "Vzz_axis": "along c", "isotope": "209Bi", "quadrupole_coupling_size_MHz": 829, "highest_NQR_line_MHz": 138}, "Bi2": {"Vzz_1e21_V_per_m2": -78.3, "asymmetry": 0.0, "Vzz_axis": "along c", "isotope": "209Bi", "quadrupole_coupling_size_MHz": 799, "highest_NQR_line_MHz": 133}, "Bi3": {"Vzz_1e21_V_per_m2": 53.4, "asymmetry": 0.68, "Vzz_axis": "along c", "isotope": "209Bi", "quadrupole_coupling_size_MHz": 545, "highest_NQR_line_MHz": 87.3}}}, "structure": {"cell": {"a": 4.637, "c": 10.032}, "sites": [["La", "2g", 0, 0.5, 0.2356], ["Ag", "1a", 0, 0, 0], ["Bi", "1c", 0.5, 0.5, 0.5], ["Bi", "1d", 0, 0, 0.5], ["Bi", "2g", 0, 0.5, 0.8403]], "relaxed_in": "r²SCAN+rVV10", "starting_structure": "a calculated one from the Alexandria database"}, "ground_state": {"method": "r²SCAN+rVV10", "program": "dft", "energy_above_hull_meV_per_atom": 53, "magnetic_order": "none"}, "notes_on_the_results": {"notes": ["By Löwdin's projections, Bi1's p orbital along the axis of Vzz holds 1.33 electrons, and the two across it 0.98 each on average; Bi2's p orbital along the axis of Vzz holds 1.32 electrons, and the two across it 0.99 each on average; Bi3's p orbital along the axis of Vzz holds 1.13 electrons, and the two across it 1.28 each on average. These counts move charge from anions to cations, so they compare only between sites with like neighbours, and to about 0.03 electron. In our tests such counts followed large changes of a gradient, but not always those of about 10%.", "At La and Ag, a coarser mesh of k-points may change the gradient by up to a quarter, or by 0.04 × 10²¹ V/m² where it is small."]}, "run_times": {"this_property": ["r²SCAN+rVV10 single point with electric field gradients, 2 runs (7 atoms, 800 eV cutoff): 41 s (968 k-points) and 64 s (1,800 k-points) on 16 vCPUs (AMD EPYC).", "r²SCAN+rVV10 single point (7 atoms, 432 k-points): 39 s on 4 vCPUs (AMD EPYC).", "Together these used 31 vCPU-minutes."]}}